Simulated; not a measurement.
{"formula": "MgHf2Mn", "space_group": "P4/mmm", "property": "magnetic ground state among collinear orders", "method": {"name": "r²SCAN", "program": "dft", "known_error": "On metals of V to Ni other than oxides and halides in our tests, it told rightly whether a magnet has a net moment or is an antiferromagnet in 82 of 96, made strong magnets' net moments 14% too large on average, and gave moments to 13 of 22 that have no magnetic order. Its competing phases and elements may have used any of our builds. Put on one zero, their energies agreed within 0.13 meV per atom in nine of ten, but about one magnetic run in fifty ended in another state."}, "notes": ["The values leave out spin–orbit coupling."], "values": {"magnetic_order": "none", "kind_of_order_is_decided_in_this_method": true, "net_moment_μB_per_formula_unit": 0.0}, "structure": {"cell": {"a": 3.204, "c": 7.261}, "sites": [["Mg", "1a", 0, 0, 0], ["Hf", "2h", 0.5, 0.5, 0.2929], ["Mn", "1b", 0, 0, 0.5]], "relaxed_in": "r²SCAN", "starting_structure": "a calculated one from the Alexandria database"}, "ground_state": {"method": "r²SCAN", "program": "dft", "energy_above_hull_meV_per_atom": 144}, "notes_on_the_results": {"notes": ["This is the lowest state found from 12 collinear starts. With the two compared states relaxed and with the full k-points, this state lies 90 meV per Mn below parallel spins."]}}